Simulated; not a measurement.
{"formula": "Mn3(P2O7)2", "space_group": "P-1", "property": "band gap", "method": {"name": "HSE06, without phonons or spin–orbit coupling", "program": "dft", "known_error": "In our tests on 44 magnetic insulators of 3d metals, HSE06 missed the measured gap, mostly an edge of absorption, by 0.7 eV on average, and was usually too wide."}, "notes": ["Those differ slightly, which adds to the error of any difference between the runs, and can by itself fail a check.", "The least direct gap is taken within one spin.", "HSE06 can hold up moments and open a false gap in a compound that is really a metal, as many with one d electron or a mixed valence are.", "Coordinates of k are in the reciprocal axes of the conventional cell.", "The remaining notes are on the crystal's structure and ground state.", "r²SCAN+U can choose the wrong magnetic order, or give one to a crystal that really has none."], "caution": "The crystal's structure or ground state is in some doubt; see the notes after the results.", "values": {"band_gap_eV": 0.47, "gap_type": "indirect", "valence_top_at": "zone-boundary point k = (0.5, 0.5, 0)", "conduction_bottom_at": "zone-boundary point k = (0, 0.5, 0.5)", "least_direct_gap_eV": 0.66, "least_direct_gap_at": "zone-boundary point k = (0, 0.5, 0.5)", "sizes_of_the_largest_moments_within_atomic_spheres_μB": {"Mn": 3.74}}, "structure": {"cell": {"a": 5.995, "b": 6.58, "c": 7.564, "alpha": 79.73, "beta": 73.62, "gamma": 74.79}, "sites": [["Mn", "1a", 0, 0, 0], ["Mn", "2i", 0.2467, 0.4675, 0.3378], ["P", "2i", 0.212, 0.6982, 0.6875], ["P", "2i", 0.3661, 0.3031, 0.9309], ["O", "2i", 0.061, 0.9019, 0.7644], ["O", "2i", 0.0811, 0.6141, 0.5734], ["O", "2i", 0.2161, 0.5353, 0.8713], ["O", "2i", 0.2458, 0.1468, 0.8872], ["O", "2i", 0.3367, 0.2964, 0.1358], ["O", "2i", 0.3771, 0.7165, 0.18], ["O", "2i", 0.46, 0.7008, 0.5747]], "relaxed_in": "r²SCAN+U (U = 1.7 eV on Mn)", "starting_structure": "a calculated one from the Materials Project"}, "ground_state": {"method": "r²SCAN+U", "program": "dft", "energy_above_hull_meV_per_atom": 60, "band_gap_eV": 0.08, "magnetic_order": "ferromagnetic", "kind_of_order_is_decided_in_this_method": false}, "notes_on_the_results": {"notes": ["Both edges belong to the majority spin.", "The remaining notes are on the crystal's structure and ground state.", "Another structure of this formula, one from the Materials Project in space group P2_1/c, lies 36 meV per atom below the crystal.", "The magnetic order is undecided, since the lowest states are too close to rank with confidence.", "The gap depends on the order: in r²SCAN+U and on the same k-points, another state, with opposed spins and no net moment, has a gap of 0.27 eV."]}, "run_times": {"this_property": ["HSE06 single point with band energies, 2 runs (21 atoms, 32 k-points, spin-polarised): 65 s (bands at 7 k-points) and 74 s (bands at 9 k-points) on 16 vCPUs (AMD EPYC).", "PBEsol+U single point, 2 runs (21 atoms, 12 k-points, spin-polarised): 9 to 11 s each on 4 vCPUs (AMD EPYC).", "PBEsol+U search for the lowest filling of the orbitals (21 atoms, 12 k-points, spin-polarised, light settings): 17 s on 4 vCPUs (AMD EPYC).", "HSE06 single point with band energies (21 atoms, 32 k-points, bands at 9 k-points, spin-polarised): 7.4 min on 16 vCPUs (AMD EPYC).", "Together these used 2.6 vCPU-hours."]}}